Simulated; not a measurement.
{"formula": "Mg4VPd15", "space_group": "P4/mmm", "property": "electric field gradients and quadrupole couplings", "method": {"name": "r²SCAN", "program": "our DFT code", "known_error": "In our tests on 74 crystals, none a known magnet or with a U, 83 quadrupole couplings lay typically 10% from the measured ones, but small ones can be far off, and in four salts with nearly degenerate d orbitals Fe's Mössbauer splittings were mostly 1.6 to 3 times too large."}, "notes": ["The gradients are for atoms at rest. Vzz is the tensor's principal value of largest size. A coupling is the size of eQVzz/h, for the isotope's tabulated quadrupole moment Q (Stone, IAEA, INDC(NDS)-0833, 2021). A site's number counts its element's sites in the structure's order.", "The gradients are those of the magnetic state, whose order, uneven filling of the orbitals or slight distortion can give a site a gradient or an asymmetry that the structure's symmetry forbids. Where it makes a site's atoms differ, the largest is given. An NQR line leaves out the hyperfine field of that order, which would split it.", "The remaining notes are on the crystal's structure and ground state.", "r²SCAN can give a metal moments that are too large, or that the real one lacks, and can choose the wrong order."], "caution": "Some of these results are doubtful; see the notes after them.", "structure": {"cell": {"a": 3.912, "c": 19.653}, "sites": [["Mg", "2g", 0, 0, 0.1987], ["Mg", "2g", 0, 0, 0.3988], ["V", "1a", 0, 0, 0], ["Pd", "1c", 0.5, 0.5, 0], ["Pd", "2e", 0, 0.5, 0.5], ["Pd", "2h", 0.5, 0.5, 0.1972], ["Pd", "2h", 0.5, 0.5, 0.3996], ["Pd", "4i", 0, 0.5, 0.0955], ["Pd", "4i", 0, 0.5, 0.2985]], "relaxed_in": "r²SCAN", "starting_structure": "a calculated one from the Alexandria database"}, "values": {"sites": {"Mg1": {"Vzz_1e21_V_per_m2": 0.12, "asymmetry": 0.0, "isotope": "25Mg", "quadrupole_coupling_size_MHz": 0.579, "highest_NQR_line_MHz": 0.174}, "Mg2": {"Vzz_1e21_V_per_m2": 0.03}, "V": {"Vzz_1e21_V_per_m2": 0.18, "asymmetry": 0.0, "Vzz_axis": "along c", "isotope": "51V", "quadrupole_coupling_size_MHz": 0.227, "highest_NQR_line_MHz": 0.049}, "Pd1": {"Vzz_1e21_V_per_m2": -6.43, "asymmetry": 0.0, "isotope": "105Pd", "quadrupole_coupling_size_MHz": 103, "highest_NQR_line_MHz": 30.8}, "Pd2": {"Vzz_1e21_V_per_m2": -4.34, "asymmetry": 0.02, "isotope": "105Pd", "quadrupole_coupling_size_MHz": 69.3, "highest_NQR_line_MHz": 20.8}, "Pd3": {"Vzz_1e21_V_per_m2": -3.86, "asymmetry": 0.0, "isotope": "105Pd", "quadrupole_coupling_size_MHz": 61.5, "highest_NQR_line_MHz": 18.5}, "Pd4": {"Vzz_1e21_V_per_m2": -4.57, "asymmetry": 0.0, "isotope": "105Pd", "quadrupole_coupling_size_MHz": 73.0, "highest_NQR_line_MHz": 21.9}, "Pd5": {"Vzz_1e21_V_per_m2": -5.42, "asymmetry": 0.0, "isotope": "105Pd", "quadrupole_coupling_size_MHz": 86.5, "highest_NQR_line_MHz": 26.0}, "Pd6": {"Vzz_1e21_V_per_m2": -3.71, "asymmetry": 0.53, "isotope": "105Pd", "quadrupole_coupling_size_MHz": 59.3, "highest_NQR_line_MHz": 16.9}}}, "ground_state": {"method": "r²SCAN", "program": "our DFT code", "energy_above_hull_meV_per_atom": 9, "magnetic_order": "antiferromagnetic"}, "notes_on_the_results": {"notes": ["By Löwdin's projections, V's d orbitals hold 3.69 electrons, and dxy + dx²−y² − (dxz + dyz)/2 − dz² is +0.02, with z along the axis of Vzz. These counts move charge from anions to cations, so they compare only between sites with like neighbours, and to about 0.03 electron. A positive imbalance makes Vzz more positive, but uneven p orbitals, which aren't counted, often outweigh it.", "The gradient at Pd1, Pd2, Pd3, Pd4, Pd5 and Pd6 is what is left of large parts that cancel. In our repeats of gradients over 0.3 × 10²¹ V/m² that passed our other checks, our DFT code's and VASP's sizes differed by over a quarter at 3 of 36 sites of Pd and 12 of 55 of Pt.", "At Mg1, Mg2, Pd1, Pd2, Pd3, Pd4, Pd5 and Pd6, a coarser mesh of k-points may change the gradient by up to a quarter, or by 0.04 × 10²¹ V/m² where it is small.", "At Mg2 the asymmetry comes out as 0.00, and 25Mg's coupling and highest NQR line as 0.149 and 0.045 MHz. Only Vzz is given as a value, and it shows only that the gradient is near zero, since in a metal so small a one may be mostly the k-mesh's noise."]}, "run_times": {"this_property": ["Our DFT code, r²SCAN single point with electric field gradients, 2 runs (40 atoms, spin-polarised): 86 s (128 k-points) and 3.7 min (200 k-points) on 16 vCPUs.", "Our DFT code, r²SCAN single point (40 atoms, 200 k-points, spin-polarised): 5.6 min on 16 vCPUs (Intel Xeon).", "Together these used 2.9 vCPU-hours."]}}